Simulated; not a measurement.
{"formula": "MnTa2Te4", "space_group": "C2/m", "property": "plasma frequency and Fermi velocity", "method": {"name": "r²SCAN", "program": "The DFT code and BoltzTraP2 26.3.1", "known_error": "In our tests on 28 metals, its plasma frequencies missed the measured ones by 13% in the median and were mostly too high, most of all in the magnets Fe and FeSn, at 1.7 and 2.6 times the measured."}, "notes": ["BoltzTraP2 interpolated the bands from 3981 irreducible k-points. The sums over the Fermi surface are at 300 K, without spin–orbit coupling. The plasma frequency is Drude's, unscreened. All electrons are taken to have one mean free path λ, which isn't calculated. Correlations that make electrons heavier are left out.", "These are the figures of the magnetic order that is given, and can change much with that order.", "The remaining notes are on the crystal's structure and ground state.", "r²SCAN can give a metal moments that are too large, or that the real one lacks, and can choose the wrong order."], "structure": {"cell": {"a": 15.275, "b": 3.752, "c": 6.735, "beta": 115.69}, "sites": [["Mn", "2a", 0, 0, 0], ["Ta", "4i", 0.2541, 0, 0.3281], ["Te", "4i", 0.1031, 0, 0.4528], ["Te", "4i", 0.3552, 0, 0.02]], "relaxed_in": "r²SCAN", "starting_structure": "a calculated one from the Alexandria database"}, "values": {"plasma_frequency_eV": 1.46, "rms_fermi_velocity_1e5_m_per_s": 2.59, "resistivity_times_mean_free_path_1e-16_ohm_m2": 64.5, "lowest_plasma_frequency_eV": 1.05, "highest_plasma_frequency_eV": 1.74, "resistivity_times_mean_free_path_along_best_axis_1e-16_ohm_m2": 47.0, "resistivity_times_mean_free_path_along_worst_axis_1e-16_ohm_m2": 125}, "ground_state": {"method": "r²SCAN", "program": "dft", "energy_above_hull_meV_per_atom": 52, "magnetic_order": "antiferromagnetic"}, "notes_on_the_results": {"notes": ["The plasma frequency is 1.74 eV along b, 1.50 at 26° from the normal to the ab plane and 1.05 at 7° from [10−1], with a root mean square of 1.46. On their own k-mesh, these sums have 0.30 states per eV and atom at the Fermi level.", "The resistivity times λ is 47.0 × 10⁻¹⁶ Ω m² along b, 58.1 at 25° from the normal to the ab plane and 125 at 7° from [10−1], with a harmonic mean of 64.5."]}, "run_times": {"this_property": ["r²SCAN single point with band energies, 17 runs (14 atoms, 320 k-points, spin-polarised): from 51 s to 2.8 min (both of those: bands at 569 k-points) on 16 vCPUs, summing to 27 min.", "BoltzTraP2, band interpolation and Boltzmann transport, 4 runs (14 atoms): from 2 s (12 bands, 64 irreducible k-points) to 8 s (14 bands, 1,366 irreducible k-points) on 4 vCPUs (AMD EPYC), summing to 15 s.", "BoltzTraP2, band interpolation and Boltzmann transport (14 atoms, 14 bands, 3,981 irreducible k-points): 34 s on 32 vCPUs (AMD EPYC).", "Together these used 7.6 vCPU-hours."]}}